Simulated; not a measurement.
{"formula": "K3SmAs2S8", "space_group": "C2/c", "property": "orbital make-up of the electronic states", "method": {"name": "r²SCAN+rVV10, with Löwdin's projections of the states", "program": "our DFT code", "known_error": "In our tests on 61 crystals, our DFT code and VASP agreed within 0.05 eV on a centre and 1 point on a share nine times in ten, but another choice of orbitals often changes a share by 10 to 60% of itself, and typically moves a centre by 0.1 eV, or by 0.3 for an early metal's d and 0.7 for a metal's p."}, "notes": ["Our DFT code projects the states on free atoms' orbitals, made orthogonal by Löwdin's method, and our own script averages over energy, so counts and shares are approximate.", "A shell's centre is the mean energy of the middle 80% of its filled states, over all its element's atoms, and its marks are the means around their 10% and 90% points. Its count includes its share of the bonds, so a formally empty shell has one too.", "Energies are from the valence-band top, and states are counted down to −17 eV. A shell may have gaps between its marks, so its centre is a mean and needn't be a level. Weight in a distant band can pull a mark far out, and the centre too.", "The shares of the highest filled and the lowest empty state are means over any states that are degenerate with them. Those within 0.3 eV can differ, since a flatter band nearby can outweigh that state.", "The rest of the states lies in shells that aren't named, such as most elements' outer s, or in no orbital, as between the atoms. Most metals' empty p shells aren't projected on, so their neighbours' counts and shares take in part of that weight.", "The d shell of Sm is wide enough to take in part of the neighbours' states, so its weight in the filled states can be too high.", "The remaining notes are on the crystal's structure and ground state.", "Sm is calculated as trivalent, with its 4f electrons held in the core, so their moment and levels are left out. Its PAW file is pslibrary's, regenerated with an added f projector that was set by agreement with VASP.", "Sm's empty 4f level may really lie below the conduction band, and narrow the gap.", "The gap in r²SCAN+rVV10 is typically 20 to 30% too narrow, by our tests."], "structure": {"cell": {"a": 10.365, "b": 18.595, "c": 8.753, "beta": 116.46}, "sites": [["K", "4a", 0, 0, 0], ["K", "4e", 0, 0.2362, 0.25], ["K", "4e", 0, 0.4957, 0.25], ["Sm", "4e", 0, 0.7435, 0.25], ["As", "8f", 0.219, 0.3785, 0.1047], ["S", "8f", 0.0118, 0.3576, 0.5161], ["S", "8f", 0.1833, 0.1755, 0.6488], ["S", "8f", 0.2005, 0.1714, 0.0618], ["S", "8f", 0.2456, 0.0085, 0.872]], "relaxed_in": "r²SCAN+rVV10", "starting_structure": "a measured one from the Crystallography Open Database"}, "values": {"filled_shells": {"K 3p": {"electrons_per_atom": 6.0, "centre_eV": -12.83, "lower_mark_eV": -13.3, "upper_mark_eV": -12.3}, "Sm 5d": {"electrons_per_atom": 1.8, "centre_eV": null, "lower_mark_eV": null, "upper_mark_eV": -0.8}, "As 4s": {"electrons_per_atom": 1.4, "centre_eV": -12.9, "lower_mark_eV": -15.4, "upper_mark_eV": -8.1}, "As 4p": {"electrons_per_atom": 2.7, "centre_eV": null, "lower_mark_eV": null, "upper_mark_eV": -4.0}, "S 3p": {"electrons_per_atom": 4.7, "centre_eV": -1.89, "lower_mark_eV": -4.9, "upper_mark_eV": -0.5}}, "shares_within_0.3_eV_of_the_valence_band_top_percent": {"S 3p": 96, "Sm 5d": 2, "the rest": 2}, "shares_within_0.3_eV_of_the_conduction_band_bottom_percent": {"S 3p": 52, "As 4s": 24, "Sm 5d": 9, "As 4p": 1, "the rest": 15}, "shares_of_the_highest_filled_state_percent": {"S 3p": 98, "the rest": 2}, "shares_of_the_lowest_empty_state_percent": {"S 3p": 49, "As 4s": 22, "Sm 5d": 6, "the rest": 22}}, "ground_state": {"method": "r²SCAN+rVV10", "program": "our DFT code", "energy_above_hull_meV_per_atom": 0, "magnetic_order_without_4f_moments": "none"}, "notes_on_the_results": {"notes": ["Part of Sm 5d lies far down, among the s bands, which pull its lower mark down to −11.5 eV, and can pull its centre too, which comes out at −3.08 eV, so neither is given as a value.", "Part of As 4p lies far down, among the s bands, which pull its lower mark down to −12.4 eV, and can pull its centre too, which comes out at −6.77 eV, so neither is given as a value.", "The highest energy at which K 3p holds most of the states is −12.48 eV, and the next band begins 0.05 eV above that."]}, "run_times": {"this_property": ["Our DFT code, r²SCAN+rVV10 single point with density of states (28 atoms, 4×4×4 k-mesh, 8×8×8 k-mesh for the density of states): 6.0 min on 16 vCPUs (AMD EPYC)."]}}